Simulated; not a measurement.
{"formula": "Fe2PdBr6Cl2", "space_group": "P-3", "property": "effective masses", "method": {"name": "r²SCAN+U+rVV10 without spin–orbit coupling or phonons, as the bare bands' conductivity masses, averaged over each edge's carriers at 300 K", "program": "The DFT code and BoltzTraP2 26.3.1"}, "notes": ["A carrier's mass is the harmonic mean over directions.", "The distance to the next band is the least at one k-point, among the states within 0.1 eV of the edge.", "A density-of-states mass is that of one band with both spins which would hold as many carriers.", "The moments are held in their order, which a real crystal may have lost at 300 K. Another order, even of nearly the same energy, can halve or double a heavy mass.", "These masses can depend strongly on the U, and with the same U two codes differed by a quarter in one of our tests. Real carriers in such a crystal may hop as small polarons, which are left out.", "Coordinates of k are in the reciprocal axes of the conventional cell.", "The remaining notes are on the crystal's structure and ground state.", "r²SCAN+U+rVV10 can choose the wrong magnetic order, or give one to a crystal that really has none."], "caution": "Some of these results are doubtful; see the notes after them.", "values": {"electron_mass_mₑ": 2.5, "electron_masses_by_direction_mₑ": {"in the ab plane": 2.4, "along c": 2.5}, "electron_density_of_states_mass_mₑ": 3.8, "effective_density_of_conduction_states_at_300_K_per_cm3": 1.9e+20, "conduction_bottom_at": "near k = (0.36, −0.13, 0.37)", "distance_to_the_next_conduction_band_of_its_spin_eV": 0.05, "distance_to_the_conduction_bottom_of_the_other_spin_eV": 0.4, "hole_mass_mₑ": 3.7, "hole_masses_by_direction_mₑ": {"in the ab plane": 2.9, "along c": 8.1}, "hole_density_of_states_mass_mₑ": 4.8, "effective_density_of_valence_states_at_300_K_per_cm3": 2.6e+20, "valence_top_at": "L", "distance_to_the_next_valence_band_of_its_spin_eV": 0.0, "distance_to_the_valence_top_of_the_other_spin_eV": 0.48}, "structure": {"cell": {"a": 6.521, "c": 8.987}, "sites": [["Fe", "2d", "1/3", "2/3", 0.2582], ["Pd", "1a", 0, 0, 0], ["Br", "6g", -0.01, 0.3191, 0.1722], ["Cl", "2d", "1/3", "2/3", 0.4965]], "relaxed_in": "r²SCAN+U+rVV10 (U = 2.5 eV on Fe)", "starting_structure": "a calculated one from the Alexandria database"}, "ground_state": {"method": "r²SCAN+U+rVV10", "program": "dft", "energy_above_hull_meV_per_atom": 98, "magnetic_order": "ferrimagnetic"}, "notes_on_the_results": {"notes": ["The gap of these bands, 1.11 eV, is well under HSE06's, 2.06, but HSE06 can overstate the gaps of such compounds, so either may be the nearer.", "The remaining notes are on the crystal's structure and ground state.", "The crystal has moments on Pd, which has no U, and in our tests on such compounds the gap in r²SCAN+U+rVV10 was typically a third of HSE06's."], "on_the_method": {"known_error": "We have no test on magnets or on bands as narrow as its holes', whose masses depend strongly on the functional and the U, and whose real carriers often hop as small polarons."}}, "run_times": {"this_property": ["r²SCAN+U+rVV10 single point with band energies, 7 runs (11 atoms, 150 k-points, spin-polarised): from 11 s (bands at 1 k-point) to 2.0 min (bands at 320 k-points) on 16 vCPUs (Intel Xeon), summing to 5.7 min.", "BoltzTraP2, band interpolation and Boltzmann transport (11 atoms, 7 bands, 578 irreducible k-points): 25 s on 4 vCPUs (Intel Xeon).", "Together these used 93 vCPU-minutes."]}}